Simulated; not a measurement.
{"what": "the F 1s, Ga 2p, In 3d and O 1s XPS lines at a defect", "defect": "a vacancy of O", "passivant": "F", "place": "2.9 Å into the amorphous In₃GaZn₂O₈ from interface 1, amorphous In₃GaZn₂O₈ under amorphous HfO₂", "stack": "amorphous HfO₂ on amorphous In₃GaZn₂O₈", "series": ["XPS lines: F at the O vacancy of amorphous In₃GaZn₂O₈ in a stack of amorphous HfO₂ on amorphous In₃GaZn₂O₈, by its depth at interface 1, amorphous In₃GaZn₂O₈ under amorphous HfO₂", "XPS lines: F, at the vacancy that O227 leaves in a stack of amorphous HfO₂ on amorphous InGa₃Zn₂O₈, and in stacks made from the same glass, by the channel's share of In among In and Ga"], "model": "The clean cell has 260 atoms and is 11.0 × 11.0 Å in the plane. It repeats 14 Å of amorphous In₃GaZn₂O₈ and 12 Å of amorphous HfO₂, with no vacuum. The periodic stack has 14 Å of amorphous In₃GaZn₂O₈ and 12 Å of amorphous HfO₂, with two abrupt interfaces and no hydrogen. Both glasses were melted and quenched together, with walls to keep their cations from mixing, on the learned potential NEP89, and then annealed on the learned potential PET-MAD, while a restraint kept the layers from polarising along the normal. This one was chosen from 8 that r²SCAN relaxed, by their energies, gaps, built-in fields and odd coordinations. It was quenched as InGaZnO₄, and In then replaced half of the Ga, evenly in depth and on the sites with more neighbours. r²SCAN aged it by keeping whichever of 812 local disturbances lowered it, and relaxed its atoms and its period at a fixed area. The glass rearranged on that replacement, with atoms moving by up to 2.3 Å, so a site may have other neighbours than in the InGaZnO₄ stack. The disorder of so small a cell leaves a built-in field of about 0.4 V/nm in the amorphous In₃GaZn₂O₈, in r²SCAN. It is one model of many possible local structures.", "method": "XPS binding energies by ΔSCF in VASP 6.6.1, with plane waves to 420 eV and PAW potentials, in the screened hybrid HSE06, the meta-GGA r²SCAN and the GGA PBEsol, each self-consistent. A binding energy is the total energy with one core electron taken from one atom, less the ground state's, with the atoms held. The valence electrons relax about the hole. The hole is spherical and has no spin, and the other core electrons are frozen, so there are no multiplets, spin–orbit splittings, satellites or widths. The structures were relaxed beforehand in our DFT code's HSE06. The runs have the one k-point (¼, ¼, ¼). The electron leaves the cell, and the hole's periodic images are removed by this study's own solution of Komsa and Pasquarello's model, with the layers' calculated optical permittivities. That leaves a lone hole at its nearest interface, with the thick layer on each side going on for ever, and with any layer of under 8.5 Å between them as it is. No layer has free carriers. The defect has the lowest form that a search found near its site, from starts that were built by rule or proposed by learned potentials. It's named as it was built, and its bonds show what it became. Only a few of the added and near atoms have a hole. Most near ones were picked for a bond to an added atom or for the largest change of their potential in our DFT code, so they aren't typical. Each charge has the spin that a search for lower electronic states found in our DFT code, and keeps it with the hole. Of the charges that stayed at the defect, those given are up to three that HSE06 has lowest as the Fermi level crosses the upper half of the gap of amorphous In₃GaZn₂O₈, with the one at its top, and the neutral one of a bare O vacancy. None under −4 was tried, and those over +4 only for some impurities and added protons. The defect's own images are removed by that model too, with static permittivities, and its cell is lined up with the clean stack at the far atoms. The PAW files are F, Ga_d, Hf_sv_GW, In_d, O and Zn. VASP's warning from BRMIX comes once, as a charged cell's run starts from neutral atoms' densities, and is harmless there. Where mixing didn't settle, a run went on by direct minimisation, and any error from FEXCP is that first try's.", "known_errors": "Against measurements, this study's HSE06 values (r²SCAN's at metals) were off on average by 0.32 eV (28.4%) in 55 shifts of atoms at interfaces or defects (with the right sign in 50 of the 51 of 0.3 eV or more), 0.33 eV (12.1%) in 16 shifts between layers (with the right sign in 16 of the 16 of 0.3 eV or more) and 0.42 eV (42% of a typical shift of 1 eV) in 38 lines counted from another element's or from a metal's Fermi level. Our marks are 25% with nine right signs in ten for each of the first two groups, and 0.5 eV for the third. By those, the first misses. Without GeO₂'s values, whose miss led us to change Ge's PAW file, the first group was 0.29 eV (26.6%) off, and the first misses. 49 more measured values have no calculated one. A measured peak's assignment to a bonding is itself often inferred, and some were measured on another shell, as Ga's and Ge's 3d. Of the shifts in the first two groups, Ga's 6 were 0.39 eV (55%) off, too small; In's 2 were 0.20 eV (41%) off, too small; O's 12 were 0.50 eV (32.1%) off. As a test of the frozen core, HSE06's shifts between gas molecules were set against all-electron ΔSCF in PySCF: F 1s was, on average over 9 shifts, 0.05 eV (3%) off, mostly too large; Ga 2p was, on average over 2 shifts, 0.08 eV (5%) too large; In 3d was, in one shift, within 0.01 eV (1%); O 1s was, on average over 15 shifts, 0.02 eV (1%) off. In r²SCAN, a cell of twice the area moved six shifts in three clean stacks by up to 0.04 eV (4% of a shift of 1 eV), and a 4 × 4 mesh of k-points by up to 0.01. A shift between two layers includes this model's interface dipole. Its error can only be judged from the band offsets, which have the functional's own error too. Over this study's defects the size checks average 0.02, 0.03 and 0.07 eV at charges 0, ±1 and ±2 (about 9, 3 and 6% of the initial-state changes), though far-reaching forms have none. At ±3 and ±4, where few have one, the correction for the defect's images averages 0.4 eV (25%). No higher charge has one, so those are the least sure. ", "conventions": "A shift is positive where the binding energy is higher, and counts from a layer's mean line in the clean stack: Ga 2p, In 3d and O 1s from that of the amorphous In₃GaZn₂O₈ and O 1s from that of the amorphous HfO₂. A mean line is that of the layer's regular inner atoms, with their mean initial state and the mean screening of up to three of them. A shift's initial-state part is that of the core's Kohn–Sham level in the ground state, and its final-state part is the rest, which comes from how the hole is screened. Where both layers have an element, each atom's shift counts from the layer in which it lies. No shift between the two layers is given, since this model's interface dipole is probably far from a real stack's. Each binding energy is calculated as a difference from the same line in a gas, and put on an absolute scale by the measured F 1s at 694.23 eV in HF (as given in Huang, J. Chem. Theory Comput., 20, 7990, 2024) and O 1s at 539.9 eV in H₂O (as given in Huang, J. Chem. Theory Comput., 20, 7990, 2024). A shift uses no measured value. The valence edge of amorphous In₃GaZn₂O₈ is its bulk's, at the layer's middle in the clean stack, in each functional's own bands, and a crystal's includes spin–orbit coupling. Its distance from this cell's last filled level is our DFT code's, with r²SCAN's for PBEsol. A measurement from the Fermi level is higher by that level's height over the edge. An IAO charge is an atom's charge in our DFT code's intrinsic atomic orbitals, in HSE06, without the hole. Atoms keep their numbers in the clean stack. A depth counts from the plane that divides two layers, which an interface's own atoms can lie on either side of. Interface 1 is amorphous In₃GaZn₂O₈ under amorphous HfO₂. Interface 2 is amorphous In₃GaZn₂O₈ over amorphous HfO₂. Added atoms follow the last. A change is an atom's binding energy with the defect, less its own in the clean stack. Places in Å count from the defect's centre, with z across the layers.", "mean_lines_of_the_clean_stack": [{"line": "In 3d", "layer": "amorphous In₃GaZn₂O₈", "inner_atoms": 18, "of_which_a_hole_counts_in_the_mean": 3, "shift_eV": "the zero", "In 3d binding energy from the valence edge of amorphous In₃GaZn₂O₈, less that of gaseous InCl₃ from the vacuum, eV": {"HSE06": -11.03, "r²SCAN": -10.23, "PBEsol": -9.99}, "standard_deviation_of_their_initial_state_shifts_in_PBEsol_eV": 0.2, "slope_of_the_layer's_initial_state_shifts_along_z_in_PBEsol_eV_per_nm": -0.44, "part of the line that is screening by the other layers, in the continuum model, eV": 0.0}, {"line": "Ga 2p", "layer": "amorphous In₃GaZn₂O₈", "inner_atoms": 6, "of_which_a_hole_counts_in_the_mean": 3, "shift_eV": "the zero", "Ga 2p binding energy from the valence edge of amorphous In₃GaZn₂O₈, less that of gaseous GaCl₃ from the vacuum, eV": {"HSE06": -11.26, "r²SCAN": -10.46, "PBEsol": -10.18}, "standard_deviation_of_their_initial_state_shifts_in_PBEsol_eV": 0.1, "slope_of_the_layer's_initial_state_shifts_along_z_in_PBEsol_eV_per_nm": -0.44, "part of the line that is screening by the other layers, in the continuum model, eV": 0.0}, {"line": "O 1s", "layer": "amorphous In₃GaZn₂O₈", "inner_atoms": 45, "of_which_a_hole_counts_in_the_mean": 3, "shift_eV": "the zero", "O 1s binding energy from the valence edge of amorphous In₃GaZn₂O₈, eV": {"HSE06": 527.84, "r²SCAN": 528.68, "PBEsol": 529.04}, "standard_deviation_of_their_initial_state_shifts_in_PBEsol_eV": 0.3, "slope_of_the_layer's_initial_state_shifts_along_z_in_PBEsol_eV_per_nm": -0.44, "part of the line that is screening by the other layers, in the continuum model, eV": 0.0}, {"line": "O 1s", "layer": "amorphous HfO₂", "inner_atoms": 43, "of_which_a_hole_counts_in_the_mean": 3, "shift_eV": "the zero", "standard_deviation_of_their_initial_state_shifts_in_PBEsol_eV": 0.28, "slope_of_the_layer's_initial_state_shifts_along_z_in_PBEsol_eV_per_nm": 0.06, "part of the line that is screening by the other layers, in the continuum model, eV": 0.0}], "the_same_atoms_in_the_clean_stack": [{"atom": "Ga12", "place": "3.5 Å into the amorphous In₃GaZn₂O₈ from interface 1", "bonds_angstrom": {"O212": 1.88, "O95": 1.939, "O227": 1.949, "O196": 1.953, "O112": 1.958}, "iao_charge": 1.05, "Ga 2p shift, eV": {"HSE06": 0.2, "r²SCAN": 0.19, "PBEsol": 0.18}, "parts_of_PBEsol's_shift_eV": {"initial_state": 0.15, "final_state": 0.03}}, {"atom": "In26", "place": "3.3 Å into the amorphous In₃GaZn₂O₈ from interface 1", "bonds_angstrom": {"O95": 2.056, "O251": 2.056, "O105": 2.179, "O191": 2.252, "O227": 2.269, "O211": 2.364}, "iao_charge": 1.19, "In 3d shift, eV": {"HSE06": 0.05, "r²SCAN": 0.07, "PBEsol": 0.05}, "parts_of_PBEsol's_shift_eV": {"initial_state": 0.02, "final_state": 0.03}}, {"atom": "O112", "place": "5.0 Å into the amorphous In₃GaZn₂O₈ from interface 1", "bonds_angstrom": {"Ga8": 1.845, "Ga12": 1.958, "Ga20": 2.031, "Zn42": 2.108}, "iao_charge": -0.84, "O 1s shift, eV": {"HSE06": 0.56, "r²SCAN": 0.57, "PBEsol": 0.57}, "parts_of_PBEsol's_shift_eV": {"initial_state": 0.43, "final_state": 0.14}}], "with_the_defect": [{"charge": "+1", "net_spin_moment_mu_B": 0, "Fermi levels at which our DFT code's HSE06 has it lowest of the charges that stayed at the defect, in eV over the valence edge of amorphous In₃GaZn₂O₈ where that layer comes nearest, in a gap of 2.26 eV": [0.0, 2.26], "place": "2.8 Å into the amorphous In₃GaZn₂O₈ from interface 1", "new_bonds_angstrom": {"Ga12–F261": 2.17, "In21–F261": 2.13, "In26–F261": 2.32}, "atoms_with_a_hole": [{"atom": "F261", "which": "added", "place": "2.8 Å into the amorphous In₃GaZn₂O₈ from interface 1", "bonds_angstrom": {"In21": 2.133, "Ga12": 2.171, "In26": 2.316}, "bond_angles_degrees": [90, 113, 141], "iao_charge": -0.49, "F 1s binding energy from the valence edge of amorphous In₃GaZn₂O₈, eV": {"HSE06": 682.95, "r²SCAN": 683.87, "PBEsol": 683.93}}, {"atom": "Ga12", "which": "bonded to the added F", "place": "3.6 Å into the amorphous In₃GaZn₂O₈ from interface 1", "bonds_angstrom": {"O212": 1.851, "O196": 1.885, "O95": 1.887, "O112": 1.889, "F261": 2.171}, "iao_charge": 1.08, "Ga 2p shift, eV": {"HSE06": 0.76, "r²SCAN": 0.75, "PBEsol": 0.68}, "parts_of_PBEsol's_shift_eV": {"initial_state": 0.62, "final_state": 0.06}, "change_eV": {"HSE06": 0.57, "r²SCAN": 0.56, "PBEsol": 0.49}, "parts_of_PBEsol's_change_eV": {"initial_state": 0.47, "final_state": 0.02}}, {"atom": "In26", "which": "bonded to the added F", "place": "3.3 Å into the amorphous In₃GaZn₂O₈ from interface 1", "bonds_angstrom": {"O95": 2.048, "O251": 2.054, "O105": 2.134, "O191": 2.2, "F261": 2.316, "O211": 2.337}, "iao_charge": 1.21, "In 3d shift, eV": {"HSE06": 0.47, "r²SCAN": 0.47, "PBEsol": 0.42}, "parts_of_PBEsol's_shift_eV": {"initial_state": 0.35, "final_state": 0.07}, "change_eV": {"HSE06": 0.42, "r²SCAN": 0.4, "PBEsol": 0.36}, "parts_of_PBEsol's_change_eV": {"initial_state": 0.33, "final_state": 0.03}}, {"atom": "O112", "which": "2.5 Å from the defect's centre", "place": "4.9 Å into the amorphous In₃GaZn₂O₈ from interface 1", "bonds_angstrom": {"Ga8": 1.87, "Ga12": 1.889, "Ga20": 2.0, "Zn42": 2.289}, "iao_charge": -0.8, "O 1s shift, eV": {"HSE06": 1.3, "r²SCAN": 1.27, "PBEsol": 1.2}, "parts_of_PBEsol's_shift_eV": {"initial_state": 1.04, "final_state": 0.16}, "change_eV": {"HSE06": 0.74, "r²SCAN": 0.7, "PBEsol": 0.63}, "parts_of_PBEsol's_change_eV": {"initial_state": 0.6, "final_state": 0.03}}], "near_atoms_angstrom": {"F261": [0.0, 0.0, 0.0], "In21": [0.1, 1.23, 1.74], "Ga12": [0.76, -1.88, -0.78], "In26": [-2.16, -0.64, -0.52], "Ga20": [1.58, 1.23, -1.31], "O112": [1.24, -0.58, -2.07], "O95": [-1.02, -2.33, -0.34], "O82": [1.73, 1.98, 0.54], "O251": [-2.39, 1.39, -0.34], "O237": [1.63, -0.15, 2.34], "O197": [0.03, 2.31, -1.75], "O85": [-1.31, 0.09, 2.6], "O212": [1.8, -2.42, 0.64], "O211": [-1.55, -0.11, -2.71], "O218": [3.29, 0.36, -0.82], "O213": [-0.98, 3.05, 1.54], "Ga8": [0.06, -0.6, -3.52]}, "PBEsol's initial-state changes of the near atoms' lines, with no hole, eV": {"In21 3d": 0.53, "Ga12 2p": 0.47, "In26 3d": 0.33, "Ga20 2p": 0.42, "O112 1s": 0.6, "O95 1s": 0.39, "O82 1s": 0.45, "O251 1s": 0.24, "O237 1s": 0.3, "O197 1s": 0.23, "O85 1s": 0.25, "O212 1s": 0.26, "O211 1s": 0.24, "O218 1s": 0.34, "O213 1s": 0.3, "Ga8 2p": 0.31}}], "agreement_of_the_functionals_on_the_changes": {"margin": 0.1, "all methods": {"on_each_atom's_sign": {"agree": 3, "disagree": 0}, "on_each_pair's_order": {"agree": 3, "disagree": 0}}, "r²SCAN against HSE06": {"on_each_atom's_sign": {"agree": 3, "disagree": 0}, "on_each_pair's_order": {"agree": 3, "disagree": 0}, "mean_difference": -0.0233, "mean_absolute_difference_as_percent_of_the_mean_size": 4.0, "mean_absolute_difference_in_changes_between_atoms_as_percent_of_their_mean_size": 9.4}, "PBEsol against HSE06": {"on_each_atom's_sign": {"agree": 3, "disagree": 0}, "on_each_pair's_order": {"agree": 3, "disagree": 0}, "mean_difference": -0.0833, "mean_absolute_difference_as_percent_of_the_mean_size": 14.5, "mean_absolute_difference_in_changes_between_atoms_as_percent_of_their_mean_size": 15.6}}, "median minutes for one hole on 32 CPUs, with each functional starting from the last one's orbitals": {"PBEsol": 8.9, "r²SCAN": 8.5, "HSE06": 91.0}, "run_times": ["single points of the ground state in VASP, in PBEsol, then r²SCAN, then HSE06, 2 runs (260 atoms): 9,295 to 10,347 s each on 32 vCPUs (AMD EPYC).", "single points with a core hole in VASP, in PBEsol, then r²SCAN, then HSE06, 19 runs (260 atoms): 3,876 to 14,204 s each on 32 vCPUs (AMD EPYC, Intel Xeon)."]}